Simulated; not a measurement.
{"formula": "ZnSb2O6", "space_group": "P4_2/mnm", "property": "an insulator's gap by GW with its levels iterated, and r²SCAN's screening held", "method": {"name": "evGW₀, starting from the crystal as relaxed in r²SCAN", "program": "VASP 6.6.1; our DFT code", "as_run": ["evGW₀, by VASP on top of our DFT code's G₀W₀, on the structure that r²SCAN relaxed in our DFT code, without spin–orbit coupling or phonons. The levels in G are iterated, while the orbitals and the screening stay r²SCAN's."], "by_quantity": ["band gap, least direct gap: evGW₀"], "in_general": "The quasiparticle levels are put back into the Green's function until they reproduce themselves, while the orbitals and the screening stay r²SCAN's. That suits s and p semiconductors, and fails where r²SCAN's bands are poor. Spin–orbit coupling and phonons are left out. On nine simple solids it missed measured gaps, with phonons' effect removed, by 0.1 eV on average and 0.4 at worst. Our DFT code calculates the first step and VASP the further cycles. Our own scripts extrapolate the first step in plane waves and k-points, add the cycles' change, and interpolate onto denser bands."}, "notes": ["evGW₀, by VASP on top of our DFT code's G₀W₀, on the structure that r²SCAN relaxed in our DFT code, without spin–orbit coupling or phonons. The levels in G are iterated, while the orbitals and the screening stay r²SCAN's."], "values": {"band_gap_by_evGW₀_in_eV": 3.55, "least_direct_gap_by_evGW₀_in_eV": 3.55}, "structure": {"cell": {"a": 4.682, "c": 9.294}, "sites": [["Zn", "2a", 0, 0, 0], ["Sb", "4e", 0, 0, 0.3322], ["O", "4f", 0.3111, 0.3111, 0], ["O", "8j", 0.3007, 0.3007, 0.3267]], "relaxed_in": "r²SCAN", "starting_structure": "a measured one from the Crystallography Open Database"}, "notes_on_the_results": {"notes": ["Band gap by evGW₀: 3.55 eV, direct, at Γ. In r²SCAN the valence-band top lies elsewhere, at a point near k = (0.43, 0, 0). Here k is in the reciprocal axes of the conventional cell.", "Between the two edge states r²SCAN gives a gap of 1.67 eV, one step of GW from it gives 3.24 and evGW₀ gives 3.55.", "One step keeps only the share Z of the correction, 0.77 at the top and 0.83 at the bottom, and iterating the levels restores part of the rest.", "Convergence: the first step is our DFT code's, extrapolated in its k-mesh and basis, with a remainder that is fitted to higher cutoffs in small cells. What the cycles add to it is VASP's, on 8 k-points with the screening cut off at 100 eV. The numerical error is about ±0.09 eV, its largest part from the first step's extrapolations."], "on_the_method": {"caveats": ["The numerical error is about ±0.09 eV, its largest part from the first step's extrapolations."], "uncertainty_of_the_calculation": {"band gap": "0.09 eV"}}}, "run_times": {"this_calculation": ["Our DFT code, G₀W₀@r²SCAN quasiparticle energies with their ground state, 5 runs (18 atoms): from 17 s (4 k-points, 541 bands, 100 eV screening cutoff) to 54 s (32 k-points, 541 bands, 100 eV screening cutoff) on 4 vCPUs (Intel Xeon), summing to 3.0 min.", "Our DFT code, G₀W₀@r²SCAN quasiparticle energies with their ground state (18 atoms, 4 k-points, 2,037 bands, 260 eV screening cutoff): 44 s on 16 vCPUs (Intel Xeon).", "Our DFT code, r²SCAN single point with band energies, 2 runs (18 atoms, 75 k-points): 6 s (bands at 2 k-points) and 11 s (bands at 8 k-points) on 4 vCPUs.", "Our DFT code, r²SCAN+SOC single point with band energies (18 atoms, 75 k-points, with a search for the band edges over many further k-points): 13 s on 16 vCPUs (Intel Xeon)."]}}